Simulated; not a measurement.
{"formula": "Ba2CuSn3", "space_group": "Fmmm", "property": "electric field gradients and quadrupole couplings", "method": {"name": "r²SCAN", "program": "dft", "known_error": "In our tests on 74 crystals, 83 quadrupole couplings of various elements lay typically 10% from the measured ones, and within 25% four times in five, though small ones can be far off."}, "notes": ["The gradients are for atoms at rest. Vzz is the tensor's principal value of largest size. A coupling is the size of eQVzz/h, for the isotope's tabulated quadrupole moment Q (Stone, IAEA, INDC(NDS)-0833, 2021). A site's number counts its element's sites in the structure's order.", "Spin–orbit coupling is left out, which can move the gradients at and beside Sn. In our tests it moved some heavy elements' by next to nothing, and Bi's in Bi₂Se₃ by over half.", "At Ba1, Ba2, Sn1 and Sn2, a coarser mesh of k-points may change the gradient by up to a quarter, or by 0.04 × 10²¹ V/m² where it is small."], "caution": "Some of these results are doubtful; see the notes after them.", "structure": {"cell": {"a": 9.389, "b": 10.295, "c": 16.288}, "sites": [["Ba", "8f", 0.25, 0.25, 0.25], ["Ba", "8h", 0, 0.2395, 0], ["Cu", "8i", 0, 0, 0.3321], ["Sn", "8i", 0, 0, 0.1746], ["Sn", "16n", 0.2336, 0, 0.4126]], "relaxed_in": "r²SCAN", "starting_structure": "a calculated one from the Alexandria database"}, "values": {"sites": {"Ba1": {"Vzz_1e21_V_per_m2": 1.4, "asymmetry": 0.27, "isotope": "137Ba", "quadrupole_coupling_size_MHz": 8.0, "highest_NQR_line_MHz": 4.05}, "Ba2": {"Vzz_1e21_V_per_m2": -1.24, "asymmetry": 0.8, "isotope": "137Ba", "quadrupole_coupling_size_MHz": 7.07, "highest_NQR_line_MHz": 3.9}, "Cu": {"Vzz_1e21_V_per_m2": 3.6, "asymmetry": 0.05, "Vzz_axis": "along b", "isotope": "63Cu", "quadrupole_coupling_size_MHz": 19.1, "highest_NQR_line_MHz": 9.57}, "Sn1": {"Vzz_1e21_V_per_m2": 13.6, "asymmetry": 0.67}, "Sn2": {"Vzz_1e21_V_per_m2": 12.1, "asymmetry": 0.33}}}, "ground_state": {"method": "r²SCAN", "program": "dft", "energy_above_hull_meV_per_atom": 4, "magnetic_order": "none"}, "notes_on_the_results": {"notes": ["By Löwdin's projections, Cu's d orbitals hold 9.78 electrons, and dxy + dx²−y² − (dxz + dyz)/2 − dz² is −0.05, with z along the axis of Vzz. These counts move charge from anions to cations, so they compare only between sites with like neighbours, and to about 0.03 electron. A positive imbalance makes Vzz more positive, but uneven p orbitals, which aren't counted, often outweigh it.", "Where the asymmetry is near 1, Vzz's sign and axis say little."]}, "run_times": {"this_property": ["r²SCAN single point with electric field gradients, 2 runs (12 atoms): 13 s (243 k-points) and 33 s (512 k-points) on 16 vCPUs.", "r²SCAN single point (12 atoms, 243 k-points): 17 s on 16 vCPUs (AMD EPYC).", "Together these used 17 vCPU-minutes."]}}